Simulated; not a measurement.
{"fragment": "N", "formula": "N", "covered_by": "N*, 6 in the cell, or 5.8 a nm²", "face": "Ir(111)", "about": "Part of a network of reactions for the thermal atomic layer deposition of Ir on itself. The slab was cut from the crystal at rev-vdW-DF2's lattice (a = 3.859 Å), and is 11.1 Å thick, with its lowest 67% of atoms held. In rev-vdW-DF2's tests of this slab with Cl, CO and an adatom, a finer k-mesh than the energies' moved an energy of adsorption by up to 0.02 eV (1.0%), a wider cell (where the site was the same) by 0.05 eV (2.3%), and more held layers by 0.06 eV (2.9%), where the percentages are of those energies' mean size.", "method": "Plane-wave PAW DFT in our DFT code. rev-vdW-DF2 made the structures and vibrations, from starts that learned potentials proposed, and r²SCAN+rVV10, optB88-vdW and RPBE are single points on those structures. optB88-vdW is close kin to rev-vdW-DF2, so their agreement shows little. RPBE has no dispersion, so it binds large fragments too weakly, to the slab and to each other. A star marks what is adsorbed. Energies are electronic, with no zero-point energy unless they say so. PET-MAD ran with D3 dispersion. The slab is Ir96, with its lowest 64 atoms held, in a cell of 1.03 nm² by 25 Å, with a dipole correction. Its k-mesh is 2×2 shifted for structures and 3×3 shifted for energies, which are extrapolated from a Gaussian smearing of 0.2 eV. Each energy had a search for lower electronic states. rev-vdW-DF2's also tested for a magnet, and the other methods have spin only where it found one. In a bond or a structure the slab's atoms are marked (s) and the layer's (l), and z is from the slab's highest atom under the layer alone. Atoms count as bonded within 1.22 times the sum of their covalent radii plus 0.1 Å, and hollows of different stacking aren't told apart. Wavenumbers are with the slab held still, so by the reduced mass the stretch of a bond to one of its atoms is too low, by up to about half where that atom is much the lighter. The layer is held still too, so the stretch of a heavy atom's bond to one of its light atoms can be several times too low. The layer's copies are spectators, and whatever the equation names is added to them. Every structure has that same count, which stay whole on the slab but are arranged anew, and its energy is taken against the layer alone, as its own search arranged it, which needn't be the lowest way. What is added can squeeze the spectators into the rest of a small cell, which can cost more than on a wide face at this coverage. Only a metal atom that is added, bare or in a complex, may bond to spectators, and not if one of its ligands is their like. Any other bond to one counts as another species, and so as another step. Whether such a layer would form, or last at a process's temperature, isn't tested here.", "the_layer_alone_in_rev-vdW-DF2": {"copies_by_their_bonds": {"N to 3 Ir": 6}}, "known_errors": ["Against 9 binding energies of H, O and small molecules on Ru, Rh and Ir, derived from measurements, the mean absolute error was 0.33 eV (29% of the mean size) in rev-vdW-DF2, 0.49 (43%) in r²SCAN+rVV10, 0.33 (29%) in optB88-vdW and 0.29 (25%) in RPBE. In rev-vdW-DF2, all of them were too strong. RPBE's error is mostly that of NH₃ and two alkanes, which it binds too weakly or not at all. In rev-vdW-DF2, 7 differences between them of over 0.2 eV (0.61 on average) were 25% off, and 100% had the right sign. So rev-vdW-DF2 missed our pass mark (0.2 eV and 25%, with differences under 50% off and 85% right in sign). Trends between faces are barely tested. No measured case had a halogen, a precursor or a large ligand, or was on Mo or a compound.", "That check is of clean faces. Among spectators only two values were checked, water's binding among O on Ru and CO's barrier to burning among O on Rh (with 0.44 of a layer, against the measured 0.5), and the mean absolute error was 0.18 eV (20% of the mean size) in rev-vdW-DF2, 0.33 (37%) in r²SCAN+rVV10, 0.18 (21%) in optB88-vdW and 0.27 (30%) in RPBE. These are too few for a pass.", "A lower arrangement may exist. A fragment that is no step's reactant has seldom had such a start.", "Of 161 random states and tops on covered faces, a search twice as long from another seed found one lower by over 0.1 eV for 29 (18%), by 1.12 eV at most, and only a higher one for 25. It found one for 1 of the 2 that had none.", "In 14 random cases with no spin in the narrower cells, VASP's r²SCAN+rVV10 gave the saddles' heights over their two ends within 0.008 eV of this program's on average (1.0% of their mean size), and 0.04 eV at worst."], "search": "The learned potential PET-MAD relaxed 72 starts, and then 32 changes to the lowest. Some were set aside, as a spectator rose out of contact with the slab (5 starts); it bonded to a spectator (5 starts). Another learned potential relaxed the lowest again. DFT relaxed 4 of the proposed structures.", "reaction": "NH3(g) → N* + 1.5 H2(g)", "its_energy_eV": {"covered": {"rev-vdW-DF2": 1.41, "r²SCAN+rVV10": 1.5, "optB88-vdW": 1.42, "RPBE": 1.83, "range": "0.42 eV, 27% of their mean size (0.09 eV without RPBE)", "signs": "agree"}, "clean": {"rev-vdW-DF2": 0.49, "r²SCAN+rVV10": 0.52, "optB88-vdW": 0.51, "RPBE": 0.91}}, "rise_from_the_clean_face_eV": {"rev-vdW-DF2": 0.92, "r²SCAN+rVV10": 0.98, "optB88-vdW": 0.91, "RPBE": 0.92, "range": "0.07 eV, 8% of their mean size (0.07 eV without RPBE)", "signs": "agree"}, "in_rev-vdW-DF2": {"bonded": "N to 3 Ir", "bonded_on_the_clean_face": "N to 3 Ir", "bonds_to_the_slab_Å": {"N1–Ir(s)": [1.97, 1.97, 1.97]}, "bader_charge_e": -0.7, "work_function_eV": {"the_layer_alone": 6.12, "with_it": 6.25}, "wavenumbers_cm-1": "424 439 581", "to_the_nearest_spectators_Å": ["N1–N(l) 4.05", "N1–N(l) 4.08", "N1–N(l) 4.29"], "structure_Å": "N1 0.00 0.00 1.12; Ir(s) 1.33 0.80 -0.09; Ir(s) -0.02 -1.58 -0.06; Ir(s) -1.34 0.80 -0.09; N(l) 3.98 -0.72 1.06; N(l) -4.01 -0.73 1.06; N(l) 1.35 4.08 1.09"}, "run_times": ["a search for a fragment's layers with the learned potential PET-MAD (116 atoms): 1,474 s on 16 vCPUs (AMD EPYC).", "anneals by molecular dynamics, and relaxations with a learned potential, and not DFT (102 atoms): 120 s on one shared H100.", "relaxations with a learned potential, and not DFT, 2 runs (102 to 103 atoms): 1 s each on one shared H100.", "rev-vdW-DF2 relaxation of a slab in our DFT code, 8 runs (102 to 103 atoms): 79 to 105 s each on 16 vCPUs (AMD EPYC, Intel Xeon).", "rev-vdW-DF2 single point on a slab in our DFT code, with a search for lower electronic states, 4 runs (102 to 103 atoms): 44 to 934 s each on 16 vCPUs (AMD EPYC, Intel Xeon).", "a search for a fragment's poses with the learned potential PET-MAD (97 atoms): 43 s on 16 vCPUs (AMD EPYC).", "a search for a fragment's poses among spectators with the learned potential PET-MAD (103 atoms): 184 s on 16 vCPUs (AMD EPYC).", "r²SCAN+rVV10 single point on a slab in our DFT code, with a search for lower electronic states, 2 runs (102 to 103 atoms): 196 to 258 s each on 16 vCPUs (AMD EPYC).", "optB88-vdW single point on a slab in our DFT code, with a search for lower electronic states, 2 runs (102 to 103 atoms): 73 to 75 s each on 16 vCPUs (AMD EPYC).", "RPBE single point on a slab in our DFT code, with a search for lower electronic states, 2 runs (102 to 103 atoms): 52 to 55 s each on 16 vCPUs (AMD EPYC).", "rev-vdW-DF2 force constants of an adsorbate by finite differences in our DFT code (103 atoms): 278 s on 16 vCPUs (Intel Xeon)."]}